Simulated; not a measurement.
{"subject": "Segregation of Sb in place of Si to the Σ5 (210)[001] symmetric tilt boundary of NiSi2 (fluorite)", "series": ["Guests in place of Si at the Σ5 (210)[001] symmetric tilt boundary of NiSi2 (fluorite), in which the guest changes", "Sb in place of Si at the grain boundaries of NiSi2 (fluorite), in which the boundary changes"], "method": "Plane-wave PAW r²SCAN, at a cutoff of 480 eV, with no spin–orbit coupling, zero-point energy or entropy. The periodic cell has 252 sites and one guest for every 1.30 nm² of the boundary, 10.8 Å from its images. Its size is fixed, and its second boundary, whose atoms are held, is 12.9 Å away. The learned potential PET-MAD proposed forms at the boundary from 115 starts. r²SCAN relaxed 7 of those forms, mostly the likeliest to be lowest. The perfect crystal, in a cell of 96 sites, was searched likewise. Throughout, the perfect crystal included, the guest replaces one Si atom. It may prefer another sort of site, which isn't compared here. A guest beside a vacancy wasn't tried, and a large one may lie lower there. Relaxations ran to 0.015 eV/Å, looser than the program's default, on 3 k-points with a Gaussian smearing of 0.25 eV. Each energy is a single point on 19 k-points, at a smearing of 0.15 eV, with a search for lower electronic states, extrapolated to no smearing. In those the program solves a few k-points and interpolates to the rest, which isn't its default, and the search's trials take a coarser mesh. The other cells' meshes are about as dense. The other methods are such single points on r²SCAN's lowest structures, scaled to their own volume of NiSi2: PBEsol (360 eV, lengths × 1.0007) and RPBE (360 eV, lengths × 1.0174). Neighbours are an element's atoms up to 1.25 times as far as its nearest. A segregation energy is a form's energy less that of the guest's lowest form in the perfect crystal, so a negative one means that the boundary binds it. Whether the guest would dissolve or precipitate isn't tested.", "known_errors": "In our tests on 6 cases in conducting compounds, twice the area moved the lowest segregation energy by 0.03 eV on average (3% of the mean size, and at most 0.05 eV), and the change in the work of separation by 0.02 eV on average (2% of the mean size, and at most 0.03 eV). Harder searches on other potentials found a form over 0.05 eV lower, in the bulk or at the boundary, in 1 of 20 random cases, and on the faces in 1 of 20. The wider cells were of NiAl, RuAl and TiN, the searches were in those, ZrN and TaN, and neither had a silicide or an antisite. ", "lab_check": "Too few measurements could be compared to pass or fail our segregation energies in conducting compounds. Against the only one, a loosely measured free energy in NiAl, r²SCAN bound the guest too strongly, by 438% of the measured size.", "clean_boundary": {"method": "r²SCAN", "crystal": "fluorite", "sigma": 5, "disorientation_deg": 36.87, "energy_J_m2": 0.953, "excess_volume_A": 0.22, "roomiest_hole_radius_A": 2.45, "roomiest_hole_radius_in_the_bulk_A": 2.33, "repeat_in_coincidence_cells": 2, "found_by": "A search of 6,243 trials on interatomic potentials, ranked by the learned PET-MAD, varied the grains' slide, the boundary's number of atoms and its repeat, at the crystal's composition. r²SCAN relaxed the lowest candidates, and this is the lowest of those that ended soundly, or the simplest that ties with it. Another form lies within 3% of its energy."}, "in_the_perfect_crystal": [{"form": "in place of Si", "r²SCAN": {"site_without_the_guest": {"neighbours": "4 Ni at a mean 2.33 Å and 6 Si at a mean 2.69 Å", "Voronoi_volume_A3": 14.0}, "guest_to_neighbours_A": {"Ni": [2.46, 2.46, 2.46, 2.46], "Si": [2.79, 2.79, 2.79, 2.79, 2.79, 2.79]}, "guest_Voronoi_volume_A3": 16.0, "largest_move_of_the_host_A": 0.13, "guest_Bader_charge_e": 0.29}}], "at_the_boundary": [{"form": "in place of Si, 1.3 Å from the plane", "such_places_per_nm2": 1.54, "r²SCAN": {"site_without_the_guest": {"neighbours": "4 Ni at a mean 2.41 Å and 5 Si at a mean 2.62 Å", "Voronoi_volume_A3": 14.2}, "guest_off_that_site_A": 0.43, "guest_to_neighbours_A": {"Ni": [2.55, 2.57, 2.57, 2.79], "Si": [2.64, 2.84, 2.99, 3.09, 3.16]}, "guest_Voronoi_volume_A3": 18.9, "largest_move_of_the_host_A": 2.35, "guest_Bader_charge_e": 0.32, "segregation_energy_eV": -1.49}}, {"form": "in place of Si, 1.9 Å from the plane", "such_places_per_nm2": 1.54, "r²SCAN": {"site_without_the_guest": {"neighbours": "4 Ni at a mean 2.41 Å and 6 Si at a mean 2.69 Å", "Voronoi_volume_A3": 14.2}, "guest_off_that_site_A": 0.55, "guest_to_neighbours_A": {"Ni": [2.48, 2.56, 2.63, 2.77], "Si": [2.71, 2.86, 2.95, 3.0, 3.05, 3.35]}, "guest_Voronoi_volume_A3": 18.7, "largest_move_of_the_host_A": 2.34, "guest_Bader_charge_e": 0.3, "segregation_energy_eV": -1.49}}, {"form": "in place of Si, 1.3 Å from the plane", "such_places_per_nm2": 1.54, "r²SCAN": {"site_without_the_guest": {"neighbours": "3 Ni at a mean 2.35 Å and 5 Si at a mean 2.61 Å", "Voronoi_volume_A3": 14.7}, "guest_off_that_site_A": 0.47, "guest_to_neighbours_A": {"Ni": [2.53, 2.58, 2.71], "Si": [2.64, 2.8, 3.02, 3.09, 3.1, 3.14, 3.24]}, "guest_Voronoi_volume_A3": 19.5, "largest_move_of_the_host_A": 1.35, "guest_Bader_charge_e": 0.27, "segregation_energy_eV": -1.47}}, {"form": "in place of Si, 1.9 Å from the plane", "such_places_per_nm2": 1.54, "r²SCAN": {"site_without_the_guest": {"neighbours": "4 Ni at a mean 2.44 Å and 5 Si at a mean 2.70 Å", "Voronoi_volume_A3": 15.3}, "guest_off_that_site_A": 0.36, "guest_to_neighbours_A": {"Ni": [2.46, 2.58, 2.66, 2.71], "Si": [2.65, 2.73, 2.93, 3.01, 3.04, 3.13, 3.23]}, "guest_Voronoi_volume_A3": 17.6, "largest_move_of_the_host_A": 0.34, "guest_Bader_charge_e": 0.27, "segregation_energy_eV": -1.22}}, {"form": "in place of Si, 1.0 Å from the plane", "such_places_per_nm2": 1.54, "r²SCAN": {"site_without_the_guest": {"neighbours": "3 Ni at a mean 2.36 Å and 4 Si at a mean 2.53 Å", "Voronoi_volume_A3": 15.1}, "guest_off_that_site_A": 0.52, "guest_to_neighbours_A": {"Ni": [2.52, 2.58, 2.61], "Si": [2.57, 2.62, 2.93, 2.95, 3.07, 3.12]}, "guest_Voronoi_volume_A3": 18.0, "largest_move_of_the_host_A": 0.53, "guest_Bader_charge_e": 0.14, "segregation_energy_eV": -1.16}}, {"form": "in place of Si, 0.5 Å from the plane (the roomiest site)", "such_places_per_nm2": 1.54, "r²SCAN": {"site_without_the_guest": {"neighbours": "1 Ni at a mean 2.24 Å and 4 Si at a mean 2.42 Å", "Voronoi_volume_A3": 16.6}, "guest_to_neighbours_A": {"Ni": [2.42], "Si": [2.56, 2.57, 2.64, 2.72, 3.18]}, "guest_Voronoi_volume_A3": 19.4, "largest_move_of_the_host_A": 0.25, "guest_Bader_charge_e": 0.06, "segregation_energy_eV": -1.0}}, {"form": "in place of Si, 3.3 Å from the plane (the tightest site)", "such_places_per_nm2": 1.54, "r²SCAN": {"site_without_the_guest": {"neighbours": "4 Ni at a mean 2.31 Å and 6 Si at a mean 2.69 Å", "Voronoi_volume_A3": 13.8}, "guest_to_neighbours_A": {"Ni": [2.37, 2.46, 2.46, 2.47], "Si": [2.71, 2.76, 2.76, 2.81, 2.85, 2.91]}, "guest_Voronoi_volume_A3": 15.8, "largest_move_of_the_host_A": 0.15, "guest_Bader_charge_e": 0.32, "segregation_energy_eV": -0.02}}], "lowest_form": {"segregation_energy_eV": {"r²SCAN": -1.49, "PBEsol": -1.4, "RPBE": -1.29}, "agreement": "The methods agree on the sign. In r²SCAN, PBEsol and RPBE the boundary binds the guest. They span 0.20 eV, or 13% of the largest."}, "cohesion": {"method": "The cell is parted at the weakest cut that was found for the clean boundary (others may be as weak) by 13 Å of vacuum, with a dipole correction, and relaxed. The change in the work of separation is the guest's energy on the faces less that in its lowest form at the boundary (Rice and Wang's measure), so a positive one strengthens it and a negative one embrittles it. This is ideal brittle parting, with no plasticity, and it matters only as far as the guest gathers there. r²SCAN relaxed 5 of the potential's forms on the faces.", "lab_check": "Too few measurements could be compared to pass or fail our changes to cohesion in conducting compounds. r²SCAN had the right sign for 0 of 2 guests that mechanical tests find to strengthen NiAl's boundaries, or for 2 of 2 with the guest left where the cut finds it. No other compound was checked.", "with_the_guest_in_its_lowest_form_on_or_just_under_either_face": {"form": "in place of Si, 0.4 Å beyond the outermost plane of a face that ends in Si", "r²SCAN": {"site_without_the_guest": {"neighbours": "2 Ni at a mean 2.35 Å and 3 Si at a mean 2.48 Å"}, "guest_off_that_site_A": 0.45, "guest_to_neighbours_A": {"Ni": [2.67, 2.68], "Si": [2.68, 2.68, 2.99]}, "largest_move_of_the_host_A": 0.4, "guest_Bader_charge_e": 0.09, "change_in_work_function_eV": -0.09, "segregation_energy_eV": -2.96}, "change_in_work_of_separation_eV_per_guest": {"r²SCAN": -1.46, "PBEsol": -1.21, "RPBE": -1.2}, "at_this_coverage": {"r²SCAN": {"J_m2": -0.18, "percent_of_the_clean_work": -8.5}}, "agreement": "The methods agree on the sign. In r²SCAN, PBEsol and RPBE it lowers the work of separation of the boundary. They span 0.26 eV, or 18% of the largest."}, "with_the_guest_left_where_that_cut_finds_it": {"form": "in place of Si, 0.5 Å beneath the outermost plane of a face that ends in Si, though open to the vacuum", "r²SCAN": {"site_without_the_guest": {"neighbours": "4 Ni at a mean 2.45 Å and 5 Si at a mean 2.85 Å"}, "guest_off_that_site_A": 0.48, "guest_to_neighbours_A": {"Ni": [2.61, 2.62, 2.67, 2.77], "Si": [2.75, 3.02, 3.04, 3.16, 3.3]}, "largest_move_of_the_host_A": 0.29, "guest_Bader_charge_e": 0.2, "change_in_work_function_eV": -0.07, "segregation_energy_eV": -2.56}, "change_in_work_of_separation_eV_per_guest": {"r²SCAN": -1.07, "PBEsol": -0.93, "RPBE": -0.87}, "at_this_coverage": {"r²SCAN": {"J_m2": -0.13, "percent_of_the_clean_work": -6.2}}, "agreement": "The methods agree on the sign. In r²SCAN, PBEsol and RPBE it lowers the work of this parting, which isn't the easiest. They span 0.20 eV, or 19% of the largest."}}, "structure": {"about": "The lowest form at the boundary, relaxed in r²SCAN, in Å, from the guest outwards. The boundary is normal to z.", "cell": [[10.772, 0.0, 0.0], [5.386, 12.044, 0.0], [0.0, 0.0, 25.739]], "atoms": "Sb 0.00 0.00 0.00; Ni -1.68 1.73 -0.83; Ni 0.97 0.48 2.33; Ni 2.53 -0.04 0.49; Si -0.19 -2.52 -0.76; Ni -1.66 -1.97 1.07; Si -0.27 2.30 1.64; Si -2.96 -0.07 0.45; Si 2.51 -0.07 -1.80; Si -0.33 -1.33 2.85; Si 2.36 -2.26 -0.62; Si -2.83 -0.12 -1.89; Si -0.31 2.10 -2.83; Si 2.49 2.07 1.46; Ni -1.71 -2.07 -2.45; Ni 1.13 0.43 -3.58; Si -0.36 3.75 -0.60; Si 2.41 -1.29 2.72; Si -2.91 2.25 1.46; Si -3.11 -2.41 -0.69; Si -0.24 -3.76 1.48; Si -0.33 1.12 4.04; Ni 1.20 3.94 1.11; Ni 3.84 1.70 -0.95; Si -0.28 -1.35 -4.08; Si -3.00 -1.32 2.82; Si 2.42 2.23 -2.91; Si 2.47 3.62 -0.76; Ni 3.86 -2.08 1.11; Ni 1.25 -4.38 -0.50; Si -2.88 2.18 -2.89; Ni 1.03 -3.15 3.32; Si -2.88 3.68 -0.71; Ni -1.67 2.89 3.34; Si 2.41 -3.78 1.55; Ni 0.97 3.96 -2.48; Si 2.39 1.12 4.00; Si -0.28 -3.88 -2.84; Si 4.85 -0.03 0.53; Ni -4.37 0.49 2.14; Ni 3.80 -1.97 -2.47; Ni -1.70 -0.68 4.64; Si 2.42 -1.36 -4.19; Si -3.04 -3.79 1.47; Si -3.02 1.11 3.97; Si 2.37 -3.78 -2.80; Si -2.97 -1.42 -4.21; Si -0.25 1.03 -5.30; Si 5.12 -0.13 -1.83; Si -0.26 4.73 2.73; Ni -4.30 0.41 -3.55; Si -0.32 -2.50 5.13; Si -3.04 -3.94 -2.81; Ni -1.62 2.81 -4.73; Ni 1.07 -3.20 -4.65; Si 5.08 2.30 1.48; Ni 3.78 2.87 3.30; Ni -0.27 5.89 0.50; Si 2.42 1.05 -5.35; Ni 3.74 -0.68 4.62; Si 2.43 4.70 2.83; Si -5.54 -2.36 -0.67; Ni -1.64 -5.53 2.14; Ni 1.05 1.76 5.80; Si -0.17 5.90 -1.79; Si 2.38 -2.49 5.12; Si -2.97 1.03 -5.34; Ni -1.62 -0.75 -5.98; Si -0.31 3.54 5.14; Ni -4.37 -4.39 -0.83; Si -0.29 4.64 -4.17; Si 5.11 2.23 -2.92; Ni -4.32 -3.18 3.30; Si -3.02 4.72 2.88; Si 5.08 3.68 -0.77; Si -0.33 -4.91 3.97; Si 2.13 5.98 0.42; Si -0.31 -0.03 6.38; Si -3.02 -2.52 5.14; Si -5.67 -1.35 2.85; Si -2.70 5.90 0.41; Si 5.10 1.10 3.97; Ni 3.77 2.83 -4.70; Si 2.41 3.51 5.13; Si 2.40 4.67 -4.11; Si 2.36 -4.90 4.04; Ni -1.61 -5.63 -3.49; Si 2.39 -0.05 6.41; Si 3.68 5.65 -1.38; Si -3.02 3.53 5.15; Si -0.26 -2.56 -6.45; Si -2.94 4.66 -4.23; Si -2.97 -4.93 3.97; Si -5.62 -3.98 1.42; Si -3.02 -0.05 6.40; Ni 1.06 5.34 4.61; Ni 3.79 -0.73 -6.01; Ni -4.33 -3.22 -4.71; Si -5.64 -1.38 -4.23; Ni 1.02 -1.87 6.89; Si -0.28 -5.01 -5.28; Si -0.26 3.46 -6.49; Si 2.42 -2.56 -6.47; Si -5.61 -3.83 -2.85; Ni -1.66 -4.29 5.77; Ni 1.07 1.67 -7.12; Ni -4.36 1.73 5.76; Si 5.11 1.05 -5.33; Si 5.10 4.73 2.79; Si -2.98 -2.58 -6.51; Si 2.41 -4.97 -5.32; Si 2.41 3.47 -6.48; Si -0.27 -0.12 -7.74; Ni 6.49 4.11 1.06; Si -2.95 -5.00 -5.26; Si -2.96 3.45 -6.52; Si -0.30 2.41 7.60; Si 5.25 6.01 0.38; Si 5.06 3.51 5.14; Ni 1.06 5.29 -5.97; Ni 6.54 3.98 -2.50; Si -5.68 -2.52 5.14; Si 5.13 4.67 -4.14; Si 2.43 -0.09 -7.76; Si 5.06 -0.07 6.42; Ni -1.67 4.16 6.89; Si -2.97 -0.13 -7.77; Si 2.36 2.38 7.63; Ni -1.65 0.61 8.16; Ni -4.35 -1.89 6.91; Si -0.32 -3.65 7.56; Ni -1.62 -4.37 -7.07; Si -3.01 2.36 7.56; Ni -4.33 1.66 -7.11; Si -5.69 -4.91 4.02; Ni 1.11 -1.94 -8.23; Si 2.39 -3.61 7.60; Si -0.33 -1.22 8.67; Si -0.30 5.97 6.41; Ni 3.73 4.13 6.91; Si -3.00 -3.67 7.57; Si 5.10 3.48 -6.50; Si -5.66 -2.58 -6.51; Ni 3.73 0.59 8.21; Si 2.38 5.96 6.42; Si 2.36 -1.23 8.76; Si -0.26 2.29 -8.92; Si -5.68 -4.98 -5.32; Si -2.98 -1.26 8.68; Si 5.09 -0.10 -7.79; Ni -7.10 -5.55 2.35; Ni -1.57 4.09 -8.26; Si 5.08 2.35 7.57; Si 2.38 2.32 -8.93; Ni 6.37 5.35 4.65; Ni -4.33 -1.94 -8.29; Si -0.25 -3.73 -8.84; Si -2.94 2.29 -8.86; Ni -7.01 -5.58 -3.51; Ni -1.62 0.52 -9.55; Si -0.27 5.93 -7.75; Si 7.60 5.94 -1.91; Ni 1.04 -5.41 8.17; Ni 1.01 3.02 9.39; Ni 3.73 4.10 -8.27; Si 2.43 -3.73 -8.92; Ni -1.65 -3.05 9.37; Si -0.34 4.79 8.77; Si 2.39 5.93 -7.75; Ni -7.04 -4.26 5.81; Si -2.98 -3.74 -8.88; Si -0.27 -1.30 -10.01; Si 5.06 5.97 6.41; Si -0.38 1.33 10.07; Si -5.72 -3.64 7.63; Si 2.40 4.76 8.77; Ni 6.47 5.28 -6.01; Ni 3.71 0.55 -9.61; Si -3.02 4.81 8.67; Si 2.41 1.28 10.06; Ni 0.95 -0.54 10.39; Si 2.39 -1.31 -10.10; Si 5.08 2.29 -8.89; Si -2.90 1.22 10.04; Si -5.68 -1.26 8.77; Ni 3.70 -3.00 9.39; Si -3.00 -1.32 -10.16; Ni -4.35 -5.43 8.20; Ni -7.03 -4.35 -7.11; Si 5.10 5.90 -7.77; Ni 1.07 -5.50 -9.56; Ni -1.56 -3.10 -10.53; Si -0.21 -4.80 10.04; Si 5.10 4.76 8.69; Si -0.30 4.72 -10.11; Ni 1.06 2.92 -10.74; Si -5.70 -3.71 -8.92; Ni -4.24 -0.56 10.38; Si -0.11 -2.52 10.97; Si 5.04 1.19 10.02; Si 2.31 -4.69 10.07; Si 2.36 4.74 -10.06; Si -0.35 1.16 -11.39; Si -2.96 4.73 -10.02; Si -3.04 -4.83 10.02; Si -5.71 -1.29 -10.07; Si 7.76 5.99 6.39; Ni 6.43 2.98 9.36; Si 2.42 1.13 -11.45; Si -3.00 1.16 -11.33; Ni 3.75 -3.10 -10.73; Si -3.15 -2.54 11.08; Si -2.80 3.50 10.97; Ni -4.37 -5.47 -9.59; Ni -1.75 5.48 10.39; Ni 1.00 -0.68 -11.83; Si 1.12 3.77 11.50; Si -0.46 -0.20 12.16; Si 5.07 4.70 -10.16; Si 3.82 -2.25 11.50; Si -0.31 -4.86 -11.33; Si 2.43 -0.27 12.10; Ni 3.84 5.47 10.38; Si -5.67 -4.74 10.06; Si 7.81 5.91 -7.75; Ni -4.45 -0.55 -11.76; Si 5.03 1.33 -11.46; Si 2.34 -4.86 -11.39; Si 4.93 3.48 11.08; Si -2.92 -0.38 12.27; Ni -1.79 1.77 12.40; Si -0.57 -2.50 -12.46; Ni 6.51 2.93 -10.53; Si -3.04 -4.69 -11.46; Ni 3.75 1.65 12.08; Si 2.25 -2.58 -12.48; Si -0.45 3.44 -12.48; Ni -3.03 -2.53 -12.39; Ni -1.70 5.34 -11.83; Si 5.07 -0.26 12.11; Ni 0.90 -4.25 12.40; Si 2.67 3.43 -12.45; Si -3.26 3.53 -12.46; Si -0.27 5.76 12.10; Ni 3.63 5.47 -11.76; Ni -4.33 -4.37 12.08; Si 2.37 5.77 12.11; Si -5.66 -4.89 -11.44; Si -5.41 -2.60 -12.45; Ni 5.05 3.50 -12.39; Si 5.16 5.64 12.27; Si 7.62 5.82 12.16"}, "run_times": ["relaxations with the learned potential PET-MAD, which propose the guest's sites, 3 runs (96 to 252 atoms): 75 to 1,875 s each on 16 vCPUs (AMD EPYC).", "r²SCAN relaxation, 2 runs (96 atoms): 52 to 134 s each on 8 vCPUs (AMD EPYC).", "r²SCAN single point, with a search for lower electronic states, in the DFT code, 2 runs (96 atoms): 416 to 427 s each on 8 vCPUs (AMD EPYC).", "PBEsol stresses of the perfect crystal, for its lattice, in the DFT code (3 atoms): 6 s on 16 vCPUs (AMD EPYC).", "PBEsol single point, with a search for lower electronic states, in the DFT code, 2 runs (96 atoms): 155 to 246 s each on 8 vCPUs (AMD EPYC).", "RPBE stresses of the perfect crystal, for its lattice, in the DFT code (3 atoms): 6 s on 16 vCPUs (AMD EPYC).", "RPBE single point, with a search for lower electronic states, in the DFT code, 2 runs (96 atoms): 210 to 243 s each on 8 vCPUs (AMD EPYC).", "r²SCAN relaxation, 4 runs (252 atoms): 15 to 18 s each on one H200.", "r²SCAN relaxation, 15 runs (252 atoms): 180 to 2,436 s each on 16 vCPUs (AMD EPYC, Intel Xeon).", "r²SCAN single point, with a search for lower electronic states, in the DFT code, 10 runs (252 atoms): 51 to 87 s each on one H200.", "PBEsol single point, with a search for lower electronic states, in the DFT code, 4 runs (252 atoms): 26 to 39 s each on one H200.", "RPBE single point, with a search for lower electronic states, in the DFT code, 3 runs (252 atoms): 27 to 37 s each on one H200.", "RPBE single point, with a search for lower electronic states, in the DFT code (252 atoms): 31 s on one H100.", "r²SCAN single point, with a search for lower electronic states, in the DFT code, 2 runs (252 atoms): 1,249 to 2,119 s each on 32 vCPUs (Intel Xeon).", "PBEsol single point, with a search for lower electronic states, in the DFT code (252 atoms): 1,190 s on 32 vCPUs (Intel Xeon).", "RPBE single point, with a search for lower electronic states, in the DFT code (252 atoms): 494 s on 32 vCPUs (Intel Xeon)."]}